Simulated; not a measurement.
{"formula": "Y2ZrIn", "space_group": "P4/mmm", "property": "magnetic ground state among collinear orders", "method": {"name": "r²SCAN", "program": "dft", "known_error": "On metals with no moment on V to Ni or in an f shell in our tests, it told rightly whether a magnet has a net moment or is an antiferromagnet in 4 of 7, gave moments to 7 of 18 that have no magnetic order, and made weak magnets' moments several times too large. Its competing phases and elements may have used any of our builds. Put on one zero, their energies agreed within 0.13 meV per atom in nine of ten, but about one magnetic run in fifty ended in another state."}, "notes": ["The moments are spins alone, and a site's is that within a sphere whose radius is about 0.4 of its atom's shortest bond."], "caution": "Some of these results are doubtful; see the notes after them.", "structure": {"cell": {"a": 3.592, "c": 8.547}, "sites": [["Y", "2g", 0, 0, 0.26], ["Zr", "1c", 0.5, 0.5, 0], ["In", "1d", 0.5, 0.5, 0.5]], "relaxed_in": "r²SCAN", "starting_structure": "a calculated one from the Alexandria database"}, "values": {"magnetic_order": "antiferromagnetic", "kind_of_order_is_decided_in_this_method": true, "net_moment_μB_per_formula_unit": 0.0, "site_moments_μB": {"Zr": [0.82, -0.82], "In": [0.04, -0.04]}, "list_of_orders": [{"order": "spins opposed in all of the Zr–Zr pairs at 3.56 Å and all at 8.68 Å", "energy_meV_per_magnetic_atom": -38}, {"order": "the ground state's order (spins opposed in all of the Zr–Zr pairs at 3.56 Å and none at 8.68 Å)", "energy_meV_per_magnetic_atom": -38}, {"order": "spins opposed in half of the Zr–Zr pairs at 3.56 Å and none at 8.68 Å (0.3 μB on Zr)", "energy_meV_per_magnetic_atom": -3.4}, {"order": "no moments", "energy_meV_per_magnetic_atom": 0}]}, "ground_state": {"method": "r²SCAN", "program": "dft", "energy_above_hull_meV_per_atom": 128}, "notes_on_the_results": {"notes": ["By their coarse meshes of k-points, the list's energies can be several meV off.", "Spins are opposed in all of the Zr–Zr pairs at 3.59 Å and in none at 5.08 Å. The spins form alternating (110) layers, 2.5 Å apart. Only some starts reach its moments, and DFT often gives such a metal moments that the real one lacks, so this one's may not be real.", "This is the lowest state found from 14 collinear starts. The list's distances and energies, per Zr, are from rougher runs with fewer k-points, on one structure close to the final one. With the two compared states relaxed and with the full k-points, this state lies 37 meV per Zr below the state without moments. The order that is lowest in the list ends 4.9 meV per Zr above this one."]}}